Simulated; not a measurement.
{"formula": "RhV4S8", "space_group": "P-1", "property": "electric field gradients and quadrupole couplings", "method": {"name": "r²SCAN", "program": "dft", "known_error": "In our tests on 74 crystals, none a known magnet or with a U, 83 quadrupole couplings lay typically 10% from the measured ones, but small ones can be far off, and in four salts with nearly degenerate d orbitals Fe's Mössbauer splittings were mostly 1.6 to 3 times too large."}, "notes": ["The gradients are for atoms at rest. Vzz is the tensor's principal value of largest size. A coupling is the size of eQVzz/h, for the isotope's tabulated quadrupole moment Q (Stone, IAEA, INDC(NDS)-0833, 2021). A site's number counts its element's sites in the structure's order.", "The gradients are those of the magnetic state, whose order, uneven filling of the orbitals or slight distortion can give a site a gradient or an asymmetry that the structure's symmetry forbids. Where it makes a site's atoms differ, the largest is given. An NQR line leaves out the hyperfine field of that order, which would split it.", "The remaining notes are on the crystal's structure and ground state.", "r²SCAN can give a metal moments that are too large, or that the real one lacks, and can choose the wrong order."], "caution": "Some of these results are doubtful; see the notes after them.", "structure": {"cell": {"a": 6.446, "b": 6.558, "c": 6.759, "alpha": 104.55, "beta": 106.05, "gamma": 116.4}, "sites": [["Rh", "1a", 0, 0, 0], ["V", "2i", 0.2121, 0.7058, 0.4834], ["V", "2i", 0.2365, 0.7217, 0.9772], ["S", "2i", 0.2138, 0.4492, 0.1692], ["S", "2i", 0.2186, 0.4478, 0.6657], ["S", "2i", 0.2856, 0.027, 0.8274], ["S", "2i", 0.3049, 0.0186, 0.3218]], "relaxed_in": "r²SCAN", "starting_structure": "a calculated one from the Alexandria database"}, "values": {"sites": {"Rh": {"Vzz_1e21_V_per_m2": -3.16, "asymmetry": 0.96}, "V1": {"Vzz_1e21_V_per_m2": 2.23, "asymmetry": 0.93, "Vzz_axis": "at 41° to its shortest bond (to S)", "isotope": "51V", "quadrupole_coupling_size_MHz": 2.8, "highest_NQR_line_MHz": 0.544}, "V2": {"Vzz_1e21_V_per_m2": -3.54, "asymmetry": 0.23, "Vzz_axis": "at 53° to its shortest bond (to S)", "isotope": "51V", "quadrupole_coupling_size_MHz": 4.45, "highest_NQR_line_MHz": 0.949}, "S1": {"Vzz_1e21_V_per_m2": 6.91, "asymmetry": 0.2, "isotope": "33S", "quadrupole_coupling_size_MHz": 11.6, "highest_NQR_line_MHz": 5.83}, "S2": {"Vzz_1e21_V_per_m2": -2.83, "asymmetry": 0.19, "isotope": "33S", "quadrupole_coupling_size_MHz": 4.75, "highest_NQR_line_MHz": 2.39}, "S3": {"Vzz_1e21_V_per_m2": 8.92, "asymmetry": 0.29, "isotope": "33S", "quadrupole_coupling_size_MHz": 15.0, "highest_NQR_line_MHz": 7.59}, "S4": {"Vzz_1e21_V_per_m2": 8.9, "asymmetry": 0.16, "isotope": "33S", "quadrupole_coupling_size_MHz": 14.9, "highest_NQR_line_MHz": 7.5}}}, "ground_state": {"method": "r²SCAN", "program": "dft", "energy_above_hull_meV_per_atom": 18, "magnetic_order": "antiferromagnetic"}, "notes_on_the_results": {"notes": ["By Löwdin's projections, V1's d orbitals hold 3.72 electrons, and dxy + dx²−y² − (dxz + dyz)/2 − dz² is +0.15, with z along the axis of Vzz; V2's d orbitals hold 3.72 electrons, and dxy + dx²−y² − (dxz + dyz)/2 − dz² is −0.23, with z along the axis of Vzz. These counts move charge from anions to cations, so they compare only between sites with like neighbours, and to about 0.03 electron. A positive imbalance makes Vzz more positive, but uneven p orbitals, which aren't counted, often outweigh it.", "At Rh, S1, S2, S3 and S4, a coarser mesh of k-points may change the gradient by up to a quarter, or by 0.04 × 10²¹ V/m² where it is small.", "Where the asymmetry is near 1, Vzz's sign and axis say little.", "The remaining notes are on the crystal's structure and ground state.", "The crystal's relaxation began in space group C2/m with 13 atoms in the primitive cell, and didn't keep that symmetry.", "The ground state's bands, in r²SCAN, touch or overlap only slightly, and that functional can close a real gap."]}, "run_times": {"this_property": ["r²SCAN single point with electric field gradients, 2 runs (26 atoms, spin-polarised): 53 s (126 k-points) and 95 s (256 k-points) on 16 vCPUs (AMD EPYC).", "r²SCAN single point (26 atoms, 224 k-points, spin-polarised): 97 s on 16 vCPUs (AMD EPYC).", "Together these used 65 vCPU-minutes."]}}